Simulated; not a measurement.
{"formula": "Cu2ZnSiSe2S2", "space_group": "C2", "property": "elastic stiffness", "method": {"name": "r²SCAN, from the stresses under strains of about 1% with the atoms relaxed, at 0 K", "program": "dft", "known_error": "In our tests of r²SCAN on semiconductors and insulators without moments, the bulk modulus was typically 6% from the measured one (167 crystals), and the shear modulus 4%, mostly too high (57)."}, "notes": ["The constants are the independent ones, in Voigt's notation, with x along a and y in the plane of a and b.", "The first three moduli are a polycrystal's, as Hill's means of Reuss's and Voigt's bounds, and they give the sound speeds and the Debye temperature. The hydrostatic bulk modulus is a single crystal's, in the limit of zero pressure. The minimum conductivity is Cahill's estimate of what vibrations alone would carry in the same solid fully disordered, at high temperature, and isn't the crystal's.", "An elastically stable crystal can still have unstable vibrations.", "The remaining notes are on the crystal's structure and ground state.", "r²SCAN puts Cu's and Ag's filled d levels too high, so such a compound's gap is typically 0.6 to 1.1 eV too narrow, and can close."], "structure": {"cell": {"a": 12.006, "b": 5.363, "c": 5.373, "beta": 116.04}, "sites": [["Cu", "4c", 0.2502, 0, 0.2811], ["Zn", "2a", 0, 0.4911, 0], ["Si", "2b", 0, 0.0148, 0.5], ["Se", "4c", 0.1277, 0.7682, 0.8631], ["S", "4c", 0.1204, 0.2381, 0.3859]], "relaxed_in": "r²SCAN", "starting_structure": "a calculated one from the Open Quantum Materials Database"}, "values": {"bulk_modulus_GPa": 79.6, "shear_modulus_GPa": 34.7, "young_modulus_GPa": 90.9, "poisson_ratio": 0.31, "elastically_stable": true, "elastic_constants_GPa": {"C11": 125, "C12": 65.4, "C13": 49.5, "C22": 109, "C23": 65.1, "C33": 123, "C44": 46.9, "C55": 31.9, "C66": 48.0, "C15": -13.2, "C25": 0.3, "C35": 11.0, "C46": 0.7}, "density_g_per_cm3": 4.73, "hydrostatic_bulk_modulus_GPa": 79.6, "bulk_modulus_bounds_GPa": [79.6, 79.6], "shear_modulus_bounds_GPa": [32.3, 37.1], "universal_anisotropy_index": 0.75, "bulk_over_shear_modulus": 2.29, "young_moduli_along_x_y_z_GPa": [77.4, 59.6, 77.4], "linear_compressibilities_along_x_y_z_per_TPa": [4.17, 4.15, 4.24], "longitudinal_sound_speed_km_per_s": 5.16, "transverse_sound_speed_km_per_s": 2.71, "mean_sound_speed_km_per_s": 3.03, "debye_temperature_K": 336, "minimum_lattice_thermal_conductivity_W_per_m_K": 0.81}, "ground_state": {"method": "r²SCAN", "program": "dft", "energy_above_hull_meV_per_atom": 10, "magnetic_order": "none"}, "run_times": {"this_property": ["r²SCAN relaxation in a fixed cell for the elastic constants, 9 runs (8 atoms, 128 k-points): from 27 s (5 steps) to 99 s (4 steps) on 4 vCPUs, summing to 8.1 min."]}}